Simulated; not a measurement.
{"formula": "Na5Y4Si4O16F", "space_group": "I-4", "property": "electric field gradients and quadrupole couplings", "method": {"name": "r²SCAN", "program": "dft", "known_error": "In our tests on 74 crystals, 83 quadrupole couplings of various elements lay typically 10% from the measured ones, and within 25% four times in five, though small ones can be far off."}, "notes": ["The gradients are for atoms at rest. Vzz is the tensor's principal value of largest size. A coupling is the size of eQVzz/h, for the isotope's tabulated quadrupole moment Q (Stone, IAEA, INDC(NDS)-0833, 2021). A site's number counts its element's sites in the structure's order.", "The remaining notes are on the crystal's structure and ground state.", "The gap in r²SCAN is typically 20 to 30% too narrow, by our tests."], "values": {"sites": {"Na1": {"Vzz_1e21_V_per_m2": -0.08, "asymmetry": 0.0, "Vzz_axis": "along c (towards a neighbouring F)", "isotope": "23Na", "quadrupole_coupling_size_MHz": 0.201, "highest_NQR_line_MHz": 0.1}, "Na2": {"Vzz_1e21_V_per_m2": -1.13, "asymmetry": 0.45, "Vzz_axis": "towards a neighbouring O", "isotope": "23Na", "quadrupole_coupling_size_MHz": 2.84, "highest_NQR_line_MHz": 1.47}, "Y": {"Vzz_1e21_V_per_m2": -6.08, "asymmetry": 0.41}, "Si": {"Vzz_1e21_V_per_m2": 1.22, "asymmetry": 0.27}, "O1": {"Vzz_1e21_V_per_m2": 3.8, "asymmetry": 0.28, "isotope": "17O", "quadrupole_coupling_size_MHz": 2.35, "highest_NQR_line_MHz": 0.696}, "O2": {"Vzz_1e21_V_per_m2": 4.0, "asymmetry": 0.35, "isotope": "17O", "quadrupole_coupling_size_MHz": 2.47, "highest_NQR_line_MHz": 0.725}, "O3": {"Vzz_1e21_V_per_m2": 3.36, "asymmetry": 0.63, "isotope": "17O", "quadrupole_coupling_size_MHz": 2.08, "highest_NQR_line_MHz": 0.584}, "O4": {"Vzz_1e21_V_per_m2": 3.42, "asymmetry": 0.69, "isotope": "17O", "quadrupole_coupling_size_MHz": 2.11, "highest_NQR_line_MHz": 0.588}, "F": {"Vzz_1e21_V_per_m2": -4.22, "asymmetry": 0.0}}}, "structure": {"cell": {"a": 11.556, "c": 5.401}, "sites": [["Na", "2a", 0, 0, 0], ["Na", "8g", 0.0891, 0.3946, 0.489], ["Y", "8g", 0.1154, 0.8177, 0.476], ["Si", "8g", 0.1037, 0.2471, 0.9887], ["O", "8g", 0.0338, 0.2076, 0.741], ["O", "8g", 0.0486, 0.1853, 0.2316], ["O", "8g", 0.1093, 0.3873, 0.0183], ["O", "8g", 0.2036, 0.7638, 0.0667], ["F", "2b", 0, 0, 0.5]], "relaxed_in": "r²SCAN", "starting_structure": "a calculated one from the Materials Project"}, "ground_state": {"method": "r²SCAN", "program": "dft", "energy_above_hull_meV_per_atom": 3, "magnetic_order": "none"}, "run_times": {"this_property": ["r²SCAN single point with electric field gradients (30 atoms, 160 k-points): 14 s on 16 vCPUs (AMD EPYC)."]}}